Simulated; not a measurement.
{"material": "amorphous SiO₂/largely crystalline HfO₂ with an oxide layer of 50% Eu and 50% Lu, at 10.9×10¹⁴ cations/cm²", "family": "thinner and thicker dipole layers between amorphous silica and largely crystalline hafnia", "design": {"dopant": "Eu", "codopant": "Lu", "share": 50, "cations": 12}, "added_cations_1e14_per_cm2": {"Eu": 5.44, "Lu": 5.44}, "method": "Learned potentials made this structure. NEP89 quenched the two films, and PET-MAD relaxed them, and then, with every mass set to 25 u, melted the middle of the stack at 5000 K, held it at 3200 K for 4.5 ps, cooled it to 1400 K in 9 ps and then to 100 K, and relaxed it. r²SCAN in VASP at 420 eV (PAW, Γ point, dipole correction) then relaxed it for up to 12 steps, towards 0.12 eV/Å. Atoms tagged 0 stayed where the potentials put them, and those tagged 2 moved as one body. A threshold shift is the vacuum step of a blank, which is the same stack with a layer of HfO₂, less this stack's. The learned potential is poor for open 4f shells, so it melted Y in place of Eu, and only the DFT relaxation tells the two apart. There Eu is trivalent, with its 4f electrons held in the core, so their levels are left out of the gap. Our DFT code has no PAW file of Eu, Gd or Yb with 4f in the core, so VASP calculated these cells. The undoped ones are our DFT code's. The blank's layer has as many cations as this one. What HSE06 adds to the blank is taken from a blank with eight. No cell was tested for whether bonds still join the silica to the hafnia.", "check_against_measurements": "At this dose the method failed its check. With La, Al and Y, mean shifts from the blank were 0.37 V off, where predicting no shift gives 0.29, though the three came out in the measured order. From the stack with no layer, which wasn't the check's zero, they were 0.20 V off. The measured values were interpolated or scaled from other doses, and the other elements and quantities are unchecked at this one. No measured shift was compared for Eu. No measured shift was compared for Lu.", "limits": "There is no silicon channel, gate metal or fixed charge, and the layer was put at the interface by hand. The potentials have no explicit long-range electrostatics. PET-MAD's energies favour large dipoles more than r²SCAN's do, so it probably exaggerates differences between layers. The slab's free faces can set its gap. The melt's height is fixed by an assumed volume for each oxide, which the added thickness mostly repeats.", "note": "This is one small glass. Its step scatters from glass to glass by 0.6 to 1.2 V, depending on the layer, so only the mean of many is a prediction. A state's shares are of its weight inside VASP's PAW spheres, and another division would give other shares.", "zero_of_the_shifts": "The blank only adds HfO₂ to HfO₂, which should shift nothing, yet its vacuum step lies 0.41 ± 0.05 V from that of the stack with no layer, for an unknown cause. So the zero of these shifts is unsure by about that much, and those from the blank were mostly more negative than the measured ones.", "threshold_shift_of_all_cells_V": {"mean": -0.545, "standard_error": 0.083, "cells": 128, "mean_from_the_stack_with_no_layer": -0.135}, "r2SCAN": {"vacuum_step_hafnia_less_silica_eV": -0.91, "slab_gap_eV": 3.518, "highest_filled_state_shares": {"O": 0.87, "Si": 0.0, "Hf": 0.0, "Eu": 0.02, "Lu": 0.11}, "lowest_empty_state_shares": {"O": 0.14, "Si": 0.0, "Hf": 0.86, "Eu": 0.0, "Lu": 0.0}, "threshold_shift_V": -0.347, "largest_force_left_eV_per_angstrom": 0.575, "dopants": {"Eu": {"effective_coordination_number": 4.83, "oxygen_bond_angstrom": 2.281, "share_of_its_oxygens_on_Si": 0.48, "share_of_its_oxygens_on_Hf": 0.48}, "Lu": {"effective_coordination_number": 4.78, "oxygen_bond_angstrom": 2.146, "share_of_its_oxygens_on_Si": 0.26, "share_of_its_oxygens_on_Hf": 0.63}}, "Si_O_Si_bridges": 38, "oxygens_on_one_Si": 20, "O_O_bonds": 0}, "HSE06_on_that_structure": {"slab_gap_eV": 4.578}, "structure_from_the_learned_potentials": {"cell_angstrom": [10.5, 10.5, 31.0], "elements": "O Si Si O O Si Si O O Si O O Si O O O O O Si O O O O O O O O O Si O O Si O O O Si Si O O O Si O O O Si O O Si O O Si Si Si O Si O O O O Si O O Si Si Si O Si Si O O O O Hf Hf O Hf Hf O O O Hf Hf O O O O O O O O O O Hf O O O Hf Hf Hf O O O O O O Hf O Hf O O O O O O O O O Hf Hf Hf O O O Hf O O O Hf O O Hf Hf Hf O O Hf O O Hf O O Hf O Hf O O Eu O O O O Eu Lu Lu O Eu Lu O O O O O O Eu Lu Lu O Eu Lu O O O O Eu", "tags": "100010111110100100110000101010101110111100001000010111000110101000100110121112112212122212122221121221112221121211222221211111121211212222111122111111111111111111111111111111", "positions_angstrom": [[10.498, 10.384, 10.387], [2.773, 7.508, 6.333], [5.548, 6.995, 7.137], [3.584, 1.217, 8.078], [2.788, 1.189, 10.675], [3.217, 6.475, 8.843], [10.296, 6.518, 10.415], [3.528, 1.285, 13.287], [5.167, 1.98, 10.036], [1.571, 6.0, 17.252], [7.676, 2.632, 9.413], [2.497, 7.604, 7.932], [2.636, 0.605, 12.2], [8.548, 8.969, 6.175], [0.393, 4.509, 6.911], [0.177, 8.744, 12.752], [6.854, 7.806, 7.649], [10.115, 5.268, 9.274], [3.986, 0.941, 9.614], [4.259, 9.794, 9.763], [9.142, 8.653, 8.745], [6.147, 5.694, 6.375], [2.276, 0.732, 5.945], [8.913, 0.657, 7.712], [0.539, 5.808, 11.649], [10.33, 0.14, 5.567], [1.78, 3.898, 13.972], [8.212, 4.478, 7.618], [10.446, 10.159, 12.018], [4.796, 1.503, 5.795], [5.895, 3.425, 13.885], [2.027, 4.667, 6.865], [3.13, 7.198, 10.299], [7.32, 1.936, 12.197], [7.501, 1.521, 14.833], [0.05, 9.358, 9.165], [6.144, 3.25, 9.665], [0.098, 6.209, 17.9], [6.466, 9.932, 12.674], [10.276, 6.525, 14.309], [6.69, 4.342, 7.076], [7.545, 0.778, 5.451], [4.416, 7.71, 6.18], [2.776, 3.269, 6.455], [7.47, 0.381, 11.809], [5.593, 3.934, 8.218], [2.401, 5.958, 5.897], [9.656, 5.201, 7.727], [9.346, 6.672, 7.116], [7.56, 0.2, 10.143], [8.824, 0.057, 6.18], [6.902, 7.883, 16.526], [3.786, 8.626, 10.821], [0.583, 7.903, 9.86], [1.202, 10.078, 6.273], [2.55, 5.073, 8.353], [4.798, 6.534, 8.497], [2.91, 9.409, 11.978], [6.19, 4.457, 10.697], [6.364, 1.635, 6.208], [8.778, 6.926, 10.821], [6.475, 1.238, 7.791], [7.335, 2.656, 13.68], [3.366, 1.736, 6.562], [7.773, 1.135, 8.774], [0.888, 9.844, 7.863], [1.14, 3.47, 18.386], [8.456, 7.984, 7.441], [6.737, 3.186, 5.963], [8.465, 3.836, 13.852], [8.906, 10.4, 12.446], [1.851, 8.677, 5.679], [4.529, 3.293, 21.296], [4.623, 2.235, 25.123], [8.026, 4.49, 19.668], [7.969, 3.412, 21.445], [9.906, 5.695, 19.708], [2.872, 1.087, 25.547], [1.634, 1.941, 18.513], [8.605, 7.074, 20.225], [2.87, 10.153, 24.02], [6.376, 10.151, 24.018], [9.201, 1.125, 17.659], [4.623, 3.488, 23.541], [4.569, 4.559, 15.933], [6.375, 8.778, 25.488], [9.873, 8.777, 25.499], [8.134, 8.74, 23.536], [5.787, 9.093, 16.622], [2.871, 6.339, 25.548], [1.169, 9.908, 19.867], [4.623, 0.764, 23.732], [9.87, 4.898, 24.024], [8.123, 6.016, 23.728], [6.374, 1.086, 25.546], [2.893, 9.934, 21.802], [7.991, 8.637, 21.391], [4.622, 7.486, 25.12], [1.126, 3.238, 21.541], [1.115, 8.74, 23.536], [8.125, 3.49, 23.539], [9.86, 9.522, 21.79], [2.963, 7.43, 21.722], [6.391, 9.956, 21.9], [1.122, 0.767, 23.731], [2.87, 4.899, 24.026], [4.622, 6.013, 23.733], [1.25, 8.633, 21.428], [4.72, 9.922, 19.956], [6.374, 3.528, 25.494], [6.94, 3.882, 17.076], [8.125, 0.767, 23.728], [0.883, 6.845, 20.531], [9.833, 4.581, 21.732], [1.122, 3.489, 23.544], [2.869, 8.779, 25.488], [6.373, 6.338, 25.546], [8.125, 2.234, 25.121], [6.373, 4.9, 24.023], [2.976, 6.047, 20.232], [4.624, 8.738, 23.536], [10.286, 1.915, 21.229], [6.379, 4.644, 21.819], [6.29, 0.754, 20.066], [6.404, 7.412, 21.56], [6.222, 2.146, 21.568], [4.586, 7.205, 19.847], [8.124, 7.486, 25.119], [2.93, 4.66, 21.888], [9.868, 3.526, 25.498], [2.973, 0.488, 19.861], [8.193, 2.842, 18.182], [1.119, 7.487, 25.12], [1.425, 4.341, 19.777], [9.87, 6.334, 25.548], [9.873, 10.148, 24.021], [9.873, 1.083, 25.549], [1.12, 6.014, 23.732], [4.697, 8.516, 21.42], [2.658, 6.652, 18.29], [6.503, 1.476, 18.057], [5.64, 8.249, 13.456], [2.873, 3.528, 25.499], [1.122, 2.233, 25.126], [10.047, 3.662, 18.344], [2.019, 9.441, 15.516], [3.548, 8.337, 16.754], [3.968, 7.904, 14.358], [7.038, 6.958, 12.832], [1.862, 4.338, 17.228], [3.049, 10.158, 17.955], [7.485, 0.242, 16.476], [2.04, 0.745, 16.557], [6.478, 4.905, 15.302], [6.507, 7.067, 15.156], [1.765, 7.829, 14.056], [6.455, 6.124, 19.793], [8.248, 8.688, 15.944], [6.904, 6.899, 17.784], [4.545, 4.583, 19.691], [3.617, 1.988, 16.201], [4.523, 1.947, 19.628], [7.873, 9.854, 19.778], [4.795, 3.176, 17.605], [3.665, 3.158, 14.409], [9.77, 0.459, 19.773], [2.749, 2.097, 21.316], [8.858, 7.875, 13.768], [0.023, 4.667, 13.356], [8.097, 1.953, 20.016], [5.097, 7.951, 11.51], [1.041, 0.699, 12.589], [2.018, 6.73, 15.917], [6.728, 6.495, 10.778]]}, "structure_after_r2SCAN": {"cell_angstrom": [10.5, 10.5, 31.0], "elements": "O Si Si O O Si Si O O Si O O Si O O O O O Si O O O O O O O O O Si O O Si O O O Si Si O O O Si O O O Si O O Si O O Si Si Si O Si O O O O Si O O Si Si Si O Si Si O O O O Hf Hf O Hf Hf O O O Hf Hf O O O O O O O O O O Hf O O O Hf Hf Hf O O O O O O Hf O Hf O O O O O O O O O Hf Hf Hf O O O Hf O O O Hf O O Hf Hf Hf O O Hf O O Hf O O Hf O Hf O O Eu O O O O Eu Lu Lu O Eu Lu O O O O O O Eu Lu Lu O Eu Lu O O O O Eu", "tags": "100010111110100100110000101010101110111100001000010111000110101000100110121112112212122212122221121221112221121211222221211111121211212222111122111111111111111111111111111111", "positions_angstrom": [[10.629, 10.465, 10.303], [2.773, 7.508, 6.333], [5.548, 6.995, 7.137], [3.584, 1.217, 8.078], [2.862, 1.236, 10.639], [3.217, 6.475, 8.843], [10.41, 6.492, 10.44], [3.801, 1.334, 13.191], [5.224, 1.959, 9.995], [1.806, 6.387, 16.981], [7.712, 2.642, 9.376], [2.497, 7.604, 7.932], [2.816, 0.686, 12.166], [8.548, 8.969, 6.175], [0.393, 4.509, 6.911], [0.125, 8.933, 12.598], [6.854, 7.806, 7.649], [10.115, 5.268, 9.274], [4.036, 0.948, 9.578], [4.318, 9.811, 9.679], [9.142, 8.653, 8.745], [6.147, 5.694, 6.375], [2.276, 0.732, 5.945], [8.913, 0.657, 7.712], [0.823, 5.742, 11.508], [10.33, 0.14, 5.567], [1.896, 3.776, 13.873], [8.212, 4.478, 7.618], [10.571, 10.398, 11.942], [4.796, 1.503, 5.795], [6.039, 3.562, 13.614], [2.027, 4.667, 6.865], [3.188, 7.229, 10.296], [7.16, 1.962, 11.992], [7.722, 1.702, 14.552], [0.05, 9.358, 9.165], [6.174, 3.236, 9.653], [0.342, 6.629, 17.617], [6.977, 9.758, 12.643], [10.454, 6.549, 14.111], [6.69, 4.342, 7.076], [7.545, 0.778, 5.451], [4.416, 7.71, 6.18], [2.776, 3.269, 6.455], [7.647, 0.461, 11.746], [5.593, 3.934, 8.218], [2.401, 5.958, 5.897], [9.656, 5.201, 7.727], [9.346, 6.672, 7.116], [7.638, 0.173, 10.1], [8.824, 0.057, 6.18], [7.244, 8.201, 16.38], [3.887, 8.657, 10.76], [0.589, 7.9, 9.839], [1.202, 10.078, 6.273], [2.55, 5.073, 8.353], [4.798, 6.534, 8.497], [3.019, 9.47, 11.907], [6.206, 4.439, 10.677], [6.364, 1.635, 6.208], [8.954, 6.885, 11.106], [6.475, 1.238, 7.791], [7.452, 2.791, 13.391], [3.366, 1.736, 6.562], [7.773, 1.135, 8.774], [0.888, 9.844, 7.863], [1.396, 3.918, 18.116], [8.456, 7.984, 7.441], [6.737, 3.186, 5.963], [8.616, 3.949, 13.423], [9.161, 11.011, 12.314], [1.851, 8.677, 5.679], [4.804, 3.78, 20.975], [4.913, 2.762, 24.756], [8.251, 4.949, 19.325], [8.248, 3.895, 21.095], [10.157, 6.173, 19.43], [3.162, 1.613, 25.18], [1.868, 2.384, 18.267], [8.87, 7.528, 19.984], [3.16, 10.679, 23.652], [6.665, 10.677, 23.651], [9.546, 1.634, 17.365], [4.912, 4.014, 23.174], [4.798, 4.912, 15.466], [6.664, 9.305, 25.121], [10.163, 9.304, 25.132], [8.423, 9.266, 23.169], [6.107, 9.398, 16.419], [3.16, 6.866, 25.181], [1.455, 10.383, 19.538], [4.912, 1.29, 23.365], [10.16, 5.424, 23.657], [8.412, 6.542, 23.361], [6.663, 1.612, 25.179], [3.168, 10.44, 21.46], [8.274, 9.147, 21.037], [4.912, 8.012, 24.753], [1.423, 3.727, 21.217], [1.404, 9.266, 23.169], [8.415, 4.016, 23.172], [10.136, 10.037, 21.434], [3.229, 7.955, 21.393], [6.7, 10.493, 21.549], [1.411, 1.293, 23.364], [3.159, 5.425, 23.659], [4.911, 6.539, 23.366], [1.518, 9.122, 21.08], [5.02, 10.427, 19.63], [6.664, 4.054, 25.127], [7.27, 4.27, 16.603], [8.414, 1.293, 23.361], [1.152, 7.321, 20.219], [10.119, 5.066, 21.37], [1.411, 4.015, 23.177], [3.158, 9.305, 25.121], [6.662, 6.864, 25.18], [8.414, 2.76, 24.754], [6.662, 5.426, 23.656], [3.257, 6.54, 19.946], [4.913, 9.264, 23.169], [10.614, 2.399, 20.877], [6.679, 5.164, 21.493], [6.584, 1.259, 19.763], [6.668, 7.964, 21.242], [6.519, 2.678, 21.232], [4.839, 7.692, 19.533], [8.414, 8.012, 24.752], [3.216, 5.166, 21.562], [10.158, 4.052, 25.13], [3.265, 0.984, 19.563], [8.464, 3.325, 17.851], [1.409, 8.013, 24.753], [1.74, 4.808, 19.472], [10.159, 6.86, 25.181], [10.162, 10.674, 23.654], [10.162, 1.609, 25.182], [1.41, 6.541, 23.365], [4.964, 9.027, 21.074], [2.89, 7.059, 18.012], [6.806, 1.963, 17.781], [5.822, 8.288, 13.381], [3.162, 4.055, 25.132], [1.411, 2.759, 24.759], [10.308, 4.124, 18.117], [2.171, 9.849, 15.357], [3.822, 8.771, 16.603], [4.169, 8.285, 14.258], [6.849, 6.637, 12.808], [2.125, 4.742, 16.936], [3.314, 10.679, 17.68], [7.834, 0.544, 16.291], [2.21, 1.19, 16.305], [6.687, 5.185, 14.79], [6.885, 7.383, 14.979], [1.898, 8.222, 13.895], [6.697, 6.577, 19.597], [8.61, 8.942, 15.832], [7.169, 7.236, 17.633], [4.832, 5.079, 19.409], [3.854, 2.343, 15.972], [4.813, 2.422, 19.348], [8.169, 10.346, 19.406], [5.062, 3.654, 17.289], [3.879, 3.335, 14.151], [10.078, 0.952, 19.441], [3.044, 2.607, 21.012], [8.934, 7.8, 13.524], [0.233, 4.666, 13.219], [8.412, 2.42, 19.706], [5.239, 8.065, 11.421], [1.25, 0.779, 12.592], [2.276, 7.07, 15.646], [6.812, 6.462, 10.69]]}, "run_times": ["melt and quench of 2 cells with the learned potential PET-MAD, 64 runs (174 atoms): 2,977 to 5,186 s each on 4 vCPUs (AMD EPYC, Intel Xeon).", "r²SCAN relaxation in VASP, 128 runs (174 atoms): 2,202 to 7,858 s each on 16 vCPUs (AMD EPYC, Intel Xeon).", "HSE06 single point in VASP, 4 runs (174 atoms): 1,638 to 2,605 s each on 16 vCPUs (AMD EPYC, Intel Xeon)."]}